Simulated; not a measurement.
{"formula": "ScAu6In", "space_group": "C2/m", "property": "relaxed structure and formation energy", "method": {"name": "r²SCAN", "program": "dft", "known_error": "On alloys and other crystals with few anions or none in our tests, it missed measured formation enthalpies by 0.05 eV per atom and volumes by 1.5% on average. Its competing phases and elements may have used any of our builds. Put on one zero, their energies agreed within 0.13 meV per atom in nine of ten, but about one magnetic run in fifty ended in another state."}, "notes": ["A learned potential took the relaxation's first steps, and DFT finished it. No distortion of lower symmetry was looked for, except any that an order of spins or orbitals brings, so the crystal may be unstable against one.", "The values with spin–orbit coupling rest on a further run, with no atom moved. All the others leave it out.", "The hull is built from a list of measured and predicted phases of these elements, in the same method. Most of those were relaxed by a learned potential and then loosely by DFT, which in a few left the potential's cell as it was.", "In our tests the cohesive energies of 22 transition metals missed by 0.4 eV per atom on average, and a compound carries its elements' errors in proportion.", "The states at the Fermi level are averaged over about 0.1 eV.", "A label such as Au1 counts that element's sites, in the structure's order.", "The formation energy is relative to hcp Sc (ferromagnetic in r²SCAN, unlike the real metal; the moments lower that metal by about 40 meV per Sc atom), fcc Au and tetragonal In.", "Our list of phases has no other structure of this formula, so none was compared."], "structure": {"cell": {"a": 9.339, "b": 4.173, "c": 8.264, "beta": 115.55}, "sites": [["Sc", "2a", 0, 0, 0], ["Au", "4i", 0.242, 0, 0.3677], ["Au", "4i", 0.2576, 0, 0.8816], ["Au", "4i", 0.4975, 0, 0.2482], ["In", "2c", 0, 0, 0.5]], "relaxed_in": "r²SCAN", "before_relaxation": {"source": "a calculated one from the Alexandria database", "space_group": "C2/m", "cell": {"a": 9.386, "b": 4.242, "c": 8.349, "beta": 116.01}, "sites": [["Sc", "2a", 0, 0, 0], ["Au", "4i", 0.242, 0, 0.3684], ["Au", "4i", 0.2574, 0, 0.8804], ["Au", "4i", 0.4967, 0, 0.2467], ["In", "2c", 0, 0, 0.5]]}}, "values": {"formation_energy_eV_per_atom": -0.405, "energy_above_hull_meV_per_atom": 29, "cohesive_energy_eV_per_atom": 3.78, "band_gap_eV": 0.0, "states_at_fermi_level_per_eV_per_atom": 0.32, "unenhanced_sommerfeld_coefficient_mJ_per_K2_per_mol_of_atoms": 0.76, "density_g_per_cm3": 15.33, "volume_Å3_per_atom": 18.16, "magnetic_order": "none", "formation_energy_with_spin_orbit_eV_per_atom": -0.412, "band_gap_with_spin_orbit_eV": 0.0, "states_at_fermi_level_with_spin_orbit_per_eV_per_atom": 0.33, "dimensions_of_bonding": 3, "is_polar": false, "nearest_neighbours_Å": {"Au–Au": 2.89, "Au–In": 2.9, "Sc–Au": 2.9}, "neighbours": {"Sc": "12 Au at 2.90 to 2.96 Å [cuboctahedron]", "Au1": "1 Sc at 2.90 Å, 3 In (1 at 2.90 and 2 at 3.01 Å) and 8 Au at 2.93 to 3.06 Å [cuboctahedron]", "Au2": "8 Au at 2.89 to 3.00 Å, 3 Sc (2 at 2.92 and 1 at 2.96 Å) and 1 In at 3.03 Å [cuboctahedron]", "Au3": "8 Au at 2.89 to 3.06 Å, 2 Sc at 2.93 Å and 2 In at 2.94 Å [cuboctahedron]", "In": "12 Au at 2.90 to 3.03 Å [cuboctahedron]"}, "lowest_mixture_of_other_formulas": [{"formula": "ScAu4", "space_group": "I4/m", "share_of_atoms": 0.625, "formation_energy_eV_per_atom": -0.582, "structure_is_from": "the Materials Project"}, {"formula": "Au10In3", "space_group": "P6_3/m", "share_of_atoms": 0.232, "formation_energy_eV_per_atom": -0.131, "structure_is_from": "the Materials Project"}, {"formula": "AuIn", "space_group": "Cmcm", "share_of_atoms": 0.143, "formation_energy_eV_per_atom": -0.28, "structure_is_from": "our own calculations"}], "energy_above_that_mixture_meV_per_atom": 29}, "notes_on_the_results": {"notes": ["The relaxed crystal is itself among the listed phases, one from Alexandria.", "No lower state came from starting with parallel or opposed spins."]}, "run_times": {"relaxation_and_ground_state": ["The learned potential PET-MAD, first guess at the structure, which DFT may not use (8 atoms): 11 s on 4 vCPUs (Intel Xeon).", "r²SCAN single point, 7 runs (8 atoms): from 11 s (240 k-points, light settings) to 24 s (240 k-points, spin-polarised, light settings) on 4 vCPUs (AMD EPYC), summing to 2.0 min.", "r²SCAN single point, 5 runs: from 13 s (8 atoms, 576 k-points) to 22 s (16 atoms, 120 k-points, spin-polarised, light settings) on 16 vCPUs (AMD EPYC), summing to 81 s.", "r²SCAN relaxation, 2 runs (8 atoms, 5 steps): 14 s (288 k-points) and 24 s (576 k-points) on 16 vCPUs (AMD EPYC).", "r²SCAN single point with band energies (8 atoms, 375 k-points, bands at 432 k-points): 15 s on 16 vCPUs (AMD EPYC).", "r²SCAN single point with density of states (8 atoms, 144 k-points, 1,152-point k-mesh for the density of states): 11 s on 16 vCPUs (AMD EPYC).", "r²SCAN+SOC single point with density of states (8 atoms, 144 k-points, 1,152-point k-mesh for the density of states): 45 s on 16 vCPUs (AMD EPYC).", "Together these used 59 vCPU-minutes."]}}